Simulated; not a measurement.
{"formula": "C8H5F6NO4S2", "space_group": "Fdd2", "property": "effective masses", "method": {"name": "r²SCAN+rVV10 without spin–orbit coupling or phonons, as the bare bands' conductivity masses, averaged over each edge's carriers at 300 K", "program": "The DFT code and BoltzTraP2 26.3.1"}, "notes": ["A carrier's mass is the harmonic mean over directions.", "The distance to the next band is the least at one k-point, among the states within 0.1 eV of the edge.", "Values are capped at 50 mₑ. A heavier mass is only rough, and the interpolation's noise can make it far too light.", "Coordinates of k are in the reciprocal axes of the conventional cell.", "The remaining notes are on the crystal's structure and ground state.", "In a crystal of molecules, the gap in r²SCAN+rVV10 was typically 35 to 45% narrower than by G₀W₀ in our tests."], "values": {"electron_mass_mₑ": 5.2, "electron_masses_by_direction_mₑ": {"along a": 1.8, "along c": "over 50", "along b": "over 50"}, "electron_density_of_states_mass_mₑ": 11, "effective_density_of_conduction_states_at_300_K_per_cm3": 8.8e+20, "conduction_bottom_at": "zone-boundary point k = (0.5, 0.5, 0.5)", "distance_to_the_next_conduction_band_eV": 0.0, "hole_mass_mₑ": 3.7, "hole_masses_by_direction_mₑ": {"along a": 1.2, "along b": "over 50", "along c": "over 50"}, "hole_density_of_states_mass_mₑ": 8.5, "effective_density_of_valence_states_at_300_K_per_cm3": 6.2e+20, "valence_top_at": "near k = (0.5, 0, 0)", "distance_to_the_next_valence_band_eV": 0.0}, "structure": {"cell": {"a": 5.444, "b": 24.307, "c": 18.164}, "sites": [["C", "8a", 0, 0, 0], ["C", "8a", 0, 0, 0.1517], ["C", "16b", 0.0542, 0.1055, 0.2888], ["C", "16b", 0.0572, 0.2752, 0.3646], ["C", "16b", 0.0589, 0.2751, 0.2881], ["H", "8a", 0, 0, 0.9405], ["H", "16b", 0.0894, 0.2055, 0.758], ["H", "16b", 0.091, 0.2059, 0.8951], ["O", "16b", 0.0247, 0.2215, 0.5987], ["O", "16b", 0.0975, 0.3173, 0.9764], ["N", "8a", 0, 0, 0.2318], ["S", "16b", 0.0831, 0.2023, 0.5269], ["F", "16b", 0.0087, 0.3403, 0.5805], ["F", "16b", 0.0679, 0.3539, 0.8216], ["F", "16b", 0.1341, 0.1221, 0.2236]], "relaxed_in": "r²SCAN+rVV10", "starting_structure": "a measured one from the Crystallography Open Database"}, "ground_state": {"method": "r²SCAN+rVV10", "program": "dft", "energy_above_hull_meV_per_atom": 326, "magnetic_order": "none"}, "notes_on_the_results": {"notes": ["The conduction band comes within 0.02 eV of its bottom at a point near k = (0.5, 0, 0) too.", "Electrons, whose edge lies at the zone-boundary point k = (0.5, 0.5, 0.5): 1.78 mₑ along a, 100 along c and 560 along b, with a harmonic mean of 5.24. Their band comes within 0.02 eV of that edge at a point near k = (0.5, 0, 0), where the gap counts as direct. Their density-of-states mass, with all bands and valleys, is 10.7 mₑ. At the edge's own wavevector, the next band lies 0.01 eV higher. Among the states within 0.1 eV of the edge, that vertical distance falls to zero.", "Holes, whose edge lies at a point near k = (0.5, 0, 0): 1.24 mₑ along a, 230 along b and 360 along c, with a harmonic mean of 3.70. Their density-of-states mass, with all bands and valleys, is 8.51 mₑ. At the edge's own wavevector, the next band lies 0.02 eV lower. Among the states within 0.1 eV of the edge, that vertical distance falls to zero.", "The remaining notes are on the crystal's structure and ground state.", "Its volume ends 6% smaller than in the measured structure from which it began. The calculation leaves out thermal and zero-point expansion."], "on_the_method": {"known_error": "We have no test on crystals of molecules or on bands as narrow as its electrons' and holes', whose masses depend strongly on the functional, and whose real carriers often hop as small polarons."}}, "run_times": {"this_property": ["r²SCAN+rVV10 single point with band energies, 5 runs (52 atoms, 20 k-points): from 13 s (bands at 1 k-point) to 4.1 min (bands at 320 k-points) on 16 vCPUs (Intel Xeon), summing to 10 min.", "BoltzTraP2, band interpolation and Boltzmann transport (52 atoms, 8 bands, 96 irreducible k-points): 3 s on 4 vCPUs (AMD EPYC).", "Together these used 2.7 vCPU-hours."]}}